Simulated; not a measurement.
{"formula": "LaPdCuGa", "space_group": "R3m", "property": "relaxed structure and formation energy", "method": {"name": "r²SCAN", "program": "dft", "known_error": "On alloys and other crystals with few anions or none in our tests, it missed measured formation enthalpies by 0.05 eV per atom and volumes by 1.5% on average. Its competing phases and elements may have used any of our builds. Put on one zero, their energies agreed within 0.13 meV per atom in nine of ten, but about one magnetic run in fifty ended in another state."}, "notes": ["A learned potential took the relaxation's first steps, and DFT finished it. No distortion of lower symmetry was looked for, except any that an order of spins or orbitals brings, so the crystal may be unstable against one.", "The hull is built from a list of measured and predicted phases of these elements, in the same method. Most of those were relaxed by a learned potential and then loosely by DFT, which in a few left the potential's cell as it was.", "In our tests the cohesive energies of 22 transition metals missed by 0.4 eV per atom on average, and a compound carries its elements' errors in proportion.", "The states at the Fermi level are averaged over about 0.1 eV.", "The formation energy is relative to double hcp La, fcc Pd (ferromagnetic in r²SCAN, unlike the real metal; the moments lower that metal by about 10 meV per Pd atom), fcc Cu and α-Ga.", "Our list of phases has no other structure of this formula, so none was compared."], "structure": {"cell": {"a": 4.343, "c": 14.891}, "sites": [["La", "3a", 0, 0, 0], ["Pd", "3a", 0, 0, 0.2019], ["Cu", "3a", 0, 0, 0.7997], ["Ga", "3a", 0, 0, 0.4911]], "relaxed_in": "r²SCAN", "before_relaxation": {"source": "a calculated one from the Alexandria database", "space_group": "R3m", "cell": {"a": 4.402, "c": 14.734}, "sites": [["La", "3a", 0, 0, 0], ["Pd", "3a", 0, 0, 0.2041], ["Cu", "3a", 0, 0, 0.7974], ["Ga", "3a", 0, 0, 0.493]]}}, "values": {"formation_energy_eV_per_atom": -0.594, "energy_above_hull_meV_per_atom": 75, "cohesive_energy_eV_per_atom": 4.29, "band_gap_eV": 0.0, "states_at_fermi_level_per_eV_per_atom": 0.62, "unenhanced_sommerfeld_coefficient_mJ_per_K2_per_mol_of_atoms": 1.46, "density_g_per_cm3": 7.75, "volume_Å3_per_atom": 20.27, "magnetic_order": "none", "dimensions_of_bonding": 3, "is_polar": true, "nearest_neighbours_Å": {"Cu–Ga": 2.53, "Pd–Ga": 2.59, "La–Cu": 2.98}, "neighbours": {"La": "4 Cu (1 at 2.98 and 3 at 3.20 Å), 4 Pd (1 at 3.01 and 3 at 3.18 Å) and 6 Ga (3 at 3.44 and 3 at 3.62 Å)", "Pd": "3 Ga at 2.59 Å, 3 Cu at 2.71 Å and 4 La (1 at 3.01 and 3 at 3.18 Å)", "Cu": "3 Ga at 2.53 Å, 3 Pd at 2.71 Å and 4 La (1 at 2.98 and 3 at 3.20 Å)", "Ga": "3 Cu at 2.53 Å, 3 Pd at 2.59 Å and 6 La (3 at 3.44 and 3 at 3.62 Å) [distorted icosahedron]"}, "lowest_mixture_of_other_formulas": [{"formula": "LaPdGa", "space_group": "Pnma", "share_of_atoms": 0.519, "formation_energy_eV_per_atom": -0.89, "structure_is_by_analogy": true}, {"formula": "LaCu13", "space_group": "Fm-3c", "share_of_atoms": 0.269, "formation_energy_eV_per_atom": -0.077, "structure_is_from": "the Materials Project"}, {"formula": "La3Pd4Ga4", "space_group": "Immm", "share_of_atoms": 0.211, "formation_energy_eV_per_atom": -0.882, "structure_is_by_analogy": true}], "energy_above_that_mixture_meV_per_atom": 75}, "notes_on_the_results": {"notes": ["No lower state came from starting with parallel or opposed spins."]}, "run_times": {"relaxation_and_ground_state": ["The learned potential PET-MAD, first guess at the structure, which DFT may not use (4 atoms): 15 s on 4 vCPUs (AMD EPYC).", "r²SCAN single point, 8 runs: from 7 s (4 atoms, 448 k-points, light settings) to 35 s (8 atoms, 224 k-points, spin-polarised, light settings) on 4 vCPUs (AMD EPYC), summing to 2.1 min.", "r²SCAN single point (8 atoms, 256 k-points, spin-polarised, light settings): 14 s on 16 vCPUs (AMD EPYC).", "r²SCAN relaxation (4 atoms, 675 k-points, 6 steps): 23 s on 4 vCPUs (AMD EPYC).", "r²SCAN relaxation (4 atoms, 2,700 k-points, 5 steps): 19 s on 16 vCPUs (AMD EPYC).", "r²SCAN single point with band energies (4 atoms, 675 k-points, bands at 292 k-points): 22 s on 4 vCPUs (AMD EPYC).", "Together these used 21 vCPU-minutes."]}}